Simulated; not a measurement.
{"formula": "BaMg2Zn2Ge2", "space_group": "R-3m", "property": "optical response and colour of a metal", "method": {"name": "r²SCAN", "program": "dft", "known_error": "In our tests on 21 metals, its reflectance near 633 nm missed the measured one by 4 percentage points in the median, but by 19 to 28 in copper, TiN and AuAl₂, and in an earlier test by 38 in VN."}, "notes": ["The spectrum is that of independent particles, without local fields or spin–orbit coupling. The free electrons' damping isn't calculated, but taken as 0.1 eV. The transitions between bands are smeared by 0.1 eV, and their lifetimes, which would smooth peaks and dips, are left out.", "A reflectance is a flat surface's at normal incidence, and the colour is that of its mirror reflection in daylight. They and ε are means over polarisations. The film is free-standing and has that mean ε, and the sunlight is AM1.5G. The sphere is far smaller than the wavelength, and a value for a range is a mean over photon energy.", "The lowest plasmon is taken as the first energy at which ε₁ rises through zero with an ε₂ under 2, or under 5 if that zero is sharp. The strongest peak of energy loss can lie far higher. Over 8 eV ε₁ often grazes zero, so the plasmon can be many eV wide, and another zero could have counted. Its energy hasn't been tested against measurement."], "values": {"unscreened_plasma_energy_of_free_electrons_eV": 3.62, "least_unscreened_plasma_energy_over_polarisations_eV": 2.68, "polarisation_of_plasmon_and_onset": "across c", "lowest_plasmon_eV": 11.55, "interband_onset_eV": 0.43, "reflectance_percent": {"450 nm": 57, "550 nm": 51, "633 nm": 53, "650 nm": 53}, "permittivity_at_633_nm": {"ε1": 6.4, "ε2": 23}, "interband_ε2": {"0.5 eV": 5.3, "0.75 eV": 20, "1 eV": 16, "1.25 eV": 20, "1.5 eV": 24, "2 eV": 22, "3 eV": 22, "5 eV": 5.1}, "colour_CIELAB": {"L*": 77, "a*": 2, "b*": -5, "C*": 5}, "sunlight_absorbed_by_an_opaque_piece_percent": 48, "daylight_through_a_10_nm_film_percent": 20, "width_of_hyperbolic_range_eV": 0.0, "absorption_of_a_small_sphere_in_water_um2_per_um3": {"400 to 700 nm": 9.2, "700 to 1350 nm": 3.7}, "mean_interband_ε2_from_800_to_2500_nm": 19}, "structure": {"cell": {"a": 4.486, "c": 26.263}, "sites": [["Ba", "3a", 0, 0, 0], ["Mg", "6c", 0, 0, 0.1403], ["Zn", "6c", 0, 0, 0.4476], ["Ge", "6c", 0, 0, 0.2483]], "relaxed_in": "r²SCAN", "starting_structure": "a calculated one from the Alexandria database"}, "ground_state": {"method": "r²SCAN", "program": "dft", "energy_above_hull_meV_per_atom": 102, "magnetic_order": "none"}, "notes_on_the_results": {"notes": ["The free electrons' plasma energy is 3.62 eV (4.0 across c and 2.7 along c). The plasmon is given for light polarised across c, where the crystal conducts best. That polarisation's ε₁ first rises through zero at 0.57 eV, but with an ε₂ of 21 that is too damped to count as a plasmon. The lowest zero that is sharp, or has little loss, is the plasmon at 11.55 eV.", "Up to 8 eV, the mean ε₂ of the transitions between bands has local peaks of 26 at 1.7 eV, 26 at 2.7 eV and 18 at 3.9 eV. For light polarised across c, the ε₂ of the transitions between bands first reaches 1 at 0.43 eV. A clear window, in which it stays under 1 just above the plasmon, is looked for only where the plasmon lies under 5 eV.", "At 633 nm, by axis, ε is 2.2 + 28i across c and 15 + 13i along c. Depending on the polarisation, it reflects 58% across c and 43% along c, a contrast of 15 points.", "The absorption of a small sphere of it in water has no strong, clear peak between 0.5 and 5 eV, but rises to 68 μm² per μm³ by 5 eV. The sphere's plasmon needs ε₁ near −3.5 and a small ε₂.", "From 2.68 eV to 3.92 eV, ε₁ is negative for one polarisation and positive for another, and that is the widest of several such stretches. But to count as hyperbolic it has to be larger in size than ε₂ in both, and no such range is 0.05 eV wide. Within that stretch it comes nearest at 3.56 eV, where ε is −9.9 + 14i across c and 11 + 15i along c."]}, "run_times": {"this_property": ["r²SCAN single point with independent-particle optics (7 atoms, 400 k-points, 91 bands, k·p interpolation between the k-points): 58 s on 4 vCPUs (AMD EPYC)."]}}